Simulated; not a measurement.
{"formula": "AgMnOTe", "space_group": "P4/nmm", "property": "optical response and colour of a metal", "method": {"name": "r²SCAN", "program": "dft", "known_error": "In our tests on 21 metals, its reflectance near 633 nm missed the measured one by 4 percentage points in the median, but by 19 to 28 in copper, TiN and AuAl₂, and in an earlier test by 38 in VN."}, "notes": ["The spectrum is that of independent particles, without local fields or spin–orbit coupling. The free electrons' damping isn't calculated, but taken as 0.1 eV. The transitions between bands are smeared by 0.1 eV, and their lifetimes, which would smooth peaks and dips, are left out.", "A reflectance is a flat surface's at normal incidence, and the colour is that of its mirror reflection in daylight. They and ε are means over polarisations. The film is free-standing and has that mean ε, and the sunlight is AM1.5G. The sphere is far smaller than the wavelength, and a value for a range is a mean over photon energy. The dip is the lowest clear local minimum from 390 to 750 nm, and its place is only rough.", "r²SCAN puts the filled d bands of Ag too high, so any transitions from them begin too low, in a true metal by some tenths of an eV. These are the figures of the magnetic order that is given, and can change much with that order. The plasma energy and colour can be far off if the moments are false.", "The lowest plasmon is taken as the first energy at which ε₁ rises through zero with an ε₂ under 2, or under 5 if that zero is sharp. The strongest peak of energy loss can lie far higher.", "The remaining notes are on the crystal's structure and ground state.", "r²SCAN can give a metal moments that are too large, or that the real one lacks, and can choose the wrong order."], "structure": {"origin_choice": 2, "cell": {"a": 3.958, "c": 10.156}, "sites": [["Ag", "2c", 0.25, 0.25, 0.3655], ["Mn", "2c", 0.25, 0.25, 0.9564], ["O", "2a", 0.75, 0.25, 0], ["Te", "2c", 0.25, 0.25, 0.6769]], "relaxed_in": "r²SCAN", "starting_structure": "a calculated one from the Open Quantum Materials Database"}, "values": {"unscreened_plasma_energy_of_free_electrons_eV": 3.62, "least_unscreened_plasma_energy_over_polarisations_eV": 0.1, "polarisation_of_plasmon_and_onset": "across c", "lowest_plasmon_eV": 1.91, "interband_onset_eV": null, "width_of_clear_window_above_plasmon_eV": 0.07, "reflectance_percent": {"450 nm": 29, "550 nm": 19, "633 nm": 15, "650 nm": 22}, "permittivity_at_633_nm": {"ε1": 3.9, "ε2": 0.89}, "dip_in_reflectance": {"wavelength_nm": 620, "reflectance_percent": 14}, "interband_ε2": {"0.5 eV": 22, "0.75 eV": 4.0, "1 eV": 1.7, "1.25 eV": 1.1, "1.5 eV": 0.54, "2 eV": 0.87, "3 eV": 7.7, "5 eV": 6.4}, "colour_CIELAB": {"L*": 51, "a*": -1, "b*": -16, "C*": 16}, "sunlight_absorbed_by_an_opaque_piece_percent": 52, "daylight_through_a_10_nm_film_percent": 75, "width_of_hyperbolic_range_eV": 1.23, "absorption_of_a_small_sphere_in_water_um2_per_um3": {"400 to 700 nm": 11, "700 to 1350 nm": 20}, "mean_interband_ε2_from_800_to_2500_nm": 3.7}, "ground_state": {"method": "r²SCAN", "program": "dft", "energy_above_hull_meV_per_atom": 81, "magnetic_order": "antiferromagnetic"}, "notes_on_the_results": {"notes": ["The free electrons' plasma energy is 3.62 eV (4.4 across c and 0.1 along c). The plasmon is given for light polarised across c, where the crystal conducts best. With the transitions between bands, the lowest plasmon lies at 1.91 eV, where that polarisation's ε₁ rises through zero and ε₂, with the free electrons' part, is 1.1. By axis, the lowest plasmons are: 1.91 eV across c and none under 8 eV (a zero at 3.55 eV is too damped) along c.", "Up to 8 eV, the mean ε₂ of the transitions between bands has a local peak of 11 at 3.3 eV. For light polarised across c, the ε₂ of the transitions between bands is already over 1 at 0.3 eV, the lowest energy that is looked at, so no onset is given. But it falls under 1 higher up. Counting only energies below 5 eV, it stays there longest from 1.38 eV, and that stretch ends at 1.98 eV. It stays under 1 from the plasmon up to 1.98 eV, which is a clear window of 0.07 eV, less than the transitions are smeared by.", "At 633 nm, by axis, ε is 0.59 + 1.2i across c and 10 + 0.28i along c. Depending on the polarisation, it reflects 9% across c and 28% along c, a contrast of 19 points.", "Between 0.5 and 5 eV, a small sphere of it in water absorbs with its most prominent peak at 1.68 eV, where its cross-section for each volume is 129 μm² per μm³ and ε is −3.6 + 0.93i for the polarisation that absorbs most. The sphere's plasmon needs ε₁ near −3.5 and a small ε₂.", "From 0.60 eV to 1.83 eV the crystal is hyperbolic: ε₁ is negative for one polarisation and positive for another, and in both larger in size than ε₂. The loss matters least at 1.00 eV, where ε is −27 + 4.3i across c and 7.0 + 0.51i along c. Its lower end is set by the positive ε₁, and just beyond it ε is 2.8 + 2.9i along c. Its upper end is set by the negative ε₁, and just beyond it ε is −0.99 + 1.0i across c."]}, "run_times": {"this_property": ["r²SCAN single point with independent-particle optics (8 atoms, 588 k-points, 147-point k-mesh for the optics, 114 bands, k·p interpolation between the k-points, spin-polarised): 2.2 min on 4 vCPUs (AMD EPYC)."]}}